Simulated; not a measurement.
{"formula": "Rh3Te2", "space_group": "Ibam", "property": "orbital make-up of the electronic states", "method": {"name": "r²SCAN, with Löwdin's projections of the states", "program": "our DFT code", "known_error": "In our tests on 61 crystals, our DFT code and VASP agreed within 0.05 eV on a centre and 1 point on a share nine times in ten, but another choice of orbitals often changes a share by 10 to 60% of itself, and typically moves a centre by 0.1 eV, or by 0.3 for an early metal's d and 0.7 for a metal's p."}, "notes": ["Our DFT code projects the states on free atoms' orbitals, made orthogonal by Löwdin's method, and our own script averages over energy, so counts and shares are approximate.", "A shell's centre is the mean energy of the middle 80% of its filled states, over all its element's atoms, and its marks are the means around their 10% and 90% points. Its count includes its share of the bonds, so a formally empty shell has one too.", "Energies are from the Fermi level, and states are counted down to −12 eV, or −17 for Te 5s and Te 5p. A shell may have gaps between its marks, so its centre is a mean and needn't be a level. Weight in a distant band can pull a mark far out, and the centre too.", "Densities of states are of both spins, and are converged to about 5%, except beside narrow peaks and in dips. Those at the Fermi level are averaged over about 0.1 eV, so beside a steep edge they take in its tail.", "The rest of the states lies in shells that aren't named, such as most elements' outer s, or in no orbital, as between the atoms. Most metals' empty p shells aren't projected on, so their neighbours' counts and shares take in part of that weight.", "These states are calculated without spin–orbit coupling, which would split Te 5p."], "values": {"filled_shells": {"Rh 4d": {"electrons_per_atom": 8.4, "centre_eV": -2.41, "lower_mark_eV": -5.0, "upper_mark_eV": -0.7}, "Te 5s": {"electrons_per_atom": 1.7, "centre_eV": -12.53, "lower_mark_eV": -13.4, "upper_mark_eV": -6.8}, "Te 5p": {"electrons_per_atom": 3.9, "centre_eV": -4.81, "lower_mark_eV": -6.5, "upper_mark_eV": -1.5}}, "states_at_the_fermi_level_per_eV_per_atom": 0.67, "mean_states_per_eV_per_atom_in_ranges_from_the_fermi_level": {"−1.5 to 0 eV": 1.18, "−0.3 to 0 eV": 0.71, "0 to 0.3 eV": 0.6, "0 to 1.5 eV": 0.48}, "shares_at_the_fermi_level_percent": {"Rh 4d": 72, "Te 5p": 18, "Te 5s": 3, "the rest": 7}, "states_at_the_fermi_level_per_eV_per_atom_of_its_element": {"Rh 4d": 0.8, "Te 5s": 0.045, "Te 5p": 0.31}}, "structure": {"cell": {"a": 6.423, "b": 10.773, "c": 5.295}, "sites": [["Rh", "4a", 0, 0, 0.25], ["Rh", "8j", 0.1319, 0.3927, 0], ["Te", "8j", 0.2414, 0.15, 0]], "relaxed_in": "r²SCAN", "starting_structure": "a calculated one from the Alexandria database"}, "ground_state": {"method": "r²SCAN", "program": "our DFT code", "energy_above_hull_meV_per_atom": 32, "magnetic_order": "none"}, "notes_on_the_results": {"notes": ["Within 1.5 eV of the Fermi level the density of states, per eV and atom and averaged over about 0.1 eV, is highest (2.09) at the lower end of that range. Within 1.5 eV of the Fermi level it is lowest (0.29) at +0.75 eV.", "The remaining notes are on the crystal's structure and ground state.", "Another structure of this formula, one from Alexandria in space group P2_1/m, lies 22 meV per atom below the crystal."]}, "run_times": {"this_property": ["Our DFT code, r²SCAN single point with density of states (10 atoms, 8×8×8 k-mesh, 14×14×14 k-mesh for the density of states): 28 s on 16 vCPUs (AMD EPYC)."]}}